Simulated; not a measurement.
{"defect": "a vacancy of O", "place": "3.0 Å into the amorphous Al₂SiO₅ from interface 1, the Ga face, (0001), of GaN under Al₂SiO₅", "stack": "Al₂SiO₅ on GaN(0001)", "series": ["the O vacancy in a stack of Al₂SiO₅ on GaN(0001), by its depth at interface 1, the Ga face, (0001), of GaN under Al₂SiO₅"], "model": "The clean cell has 275 atoms and is 11.5 × 11.5 Å in the plane. It repeats 13 Å of GaN and 11 Å of amorphous Al₂SiO₅, with no vacuum. The cell is a periodic stack of 13 Å of GaN(0001), at its own r²SCAN lattice in the plane, and 11 Å of amorphous Al₂SiO₅, of about 2.8 g/cm³. The channel's two faces have 14 Ga–O, 7 N–Al, 5 N–Si, 3 N–H and 1 Ga–H bonds. The film has just enough oxygen to close every shell. The learned potentials NEP89 and PET-MAD melted the film and cooled it over about 110 ps, with restraints that kept the faces' chosen bonds, the layers and a small dipole, and kept it from crystallising. It was chosen from several such quenches for a clean gap and a weak field in the channel, in r²SCAN. r²SCAN made and undid 12 defects in it, to let it settle, and relaxed its atoms and its period. A real interface has many local structures, and this is only one model.", "method": "Plane-wave PAW DFT in our DFT code, with waves that fade out about a cutoff of 510 eV and end at 561, the one k-point (¼, ¼, ¼) and 0.01 eV of Gaussian smearing. The meta-GGA r²SCAN and the screened hybrid HSE06 each relaxed all the atoms, at a fixed lattice. The learned potential PET-MAD, which knows no charge, relaxed 48 starts near this site and proposed 12 forms. Rough neutral single points, and then the relaxed states' orbitals, suggested which charges could be stable with the Fermi level between about -0.8 and 4.8 eV on HSE06's scale below. No charge past ±4 was tried, nor past ±2 in a cell that differs from the clean one only by an O atom or an added H. r²SCAN relaxed the likeliest forms, and some that were built by rule, with the charge +2, +1 or 0. In each charge that it held, it also relaxed any new form among the lowest two that another learned potential found from those forms and 32 or more distortions. That search had two rounds, whose starts and forms are counted together, repeats included. The second had more and other distortions, and handed up to twice as many forms to r²SCAN. HSE06 relaxed the lowest of them and further starts, with the charge +2, +1 or 0. Each charge's lowest state was then solved again, in every functional, with a free spin and a search for lower electronic states. A charge counts only if it stays at the defect. Its periodic images are removed by this study's own solution of Komsa and Pasquarello's model, with a Gaussian charge and a fitted dipole between layers of calculated permittivity, lined up at the far atoms. As a check, HSE06 relaxed each state again in a cell of twice the area, without that search. A layer's band edges are calculated apart, in the same functional on a k-mesh, and lined up by the potential at its inner atoms. They are the bulk material's, and lack a thin layer's confinement, though a monolayer's are those of the lone sheet. A crystal's have r²SCAN's shift from spin–orbit coupling, which nothing else has, and a glass's lie in the tails of its bands. No energy has vibrations or temperature.", "known_errors": "Against 10 measured levels of dangling bonds at Si and SiC under SiO₂, HSE06 was 0.58 eV off on average (28% of the gap). That failed our check, as it did no better between like cases than predicting no change. On Si its +1/0 levels were on average 0.31 eV too low (28%), and its 0/−1 levels 0.13 eV too high (12%). On SiC those of a C adatom over a second-layer C, which may not be the measured centre, were 2.01 eV too high (62%). On the hollow site, which was tried afterwards, its +1/0 level was 0.43 eV too low (13%), and its 0/−1 level 0.92 eV too high (28%). Against 46 measured levels of main-group defects in bulk crystals, placed in the middle of such stacks' channels, HSE06 gave a value for 43, and was 0.13 eV off on average (7% of the gap). That missed our marks, but beat predicting no change between like cases. Against 24 measured levels of transition metals placed likewise, HSE06 was 0.18 eV off on average (13% of the gap). That passed our check. Against 9 measured levels in insulators, which are less surely assigned, HSE06 gave a value for 7, and was 0.54 eV off on average (8% of the insulator's calculated gap), mostly too low. That missed our marks, but beat predicting no change between like cases. Against 36 measured valence offsets at insulators, HSE06 was 0.73 eV off on average (36% of their size), mostly too low. That missed our marks, but beat predicting no change between like cases. HSE06's isotropic hyperfine couplings were a median of 22% from 9 measured ones. That missed our marks, but beat predicting no change between like cases. A 4×4 k-mesh moved r²SCAN's formation energies of seven defects by up to 0.03 eV (about 1%) in a stack on Si that is 12 Å wide, and a Si vacancy's by 0.18 eV (about 5%) in one of 11 Å. The search for forms had one round unless the method says two, and it can miss a lower one, above all in a glass. After one round, a harder search put some charge over 0.1 eV lower in r²SCAN in 18 of 70 random defects, by 0.55 eV on average (19% of those formation energies) and up to 1.3. After two, a third round did so in 8 of 50 others, by 0.47 eV on average (23% of those formation energies) and up to 1.0. A state with fewer than two unpaired electrons had our DFT code's light search for lower electronic states, and its standard one lowered none of 180 such states. In 139 defects, VASP's r²SCAN levels on the same structures differed by 0.02 eV on average (0.8% of the first layer's HSE06 gap).", "notes": ["In HSE06 these atoms have left their sites in the clean stack, by up to 1.8 Å: in charge +2, Al189 and Si255. The energies and levels of such a charge include that rearrangement.", "In HSE06's charge +2 the atoms that have moved or rebonded reach nearly or right across the cell, so that form may need its own periodic images. ", "No vacancy was annealed. An ionic glass can close up around an ionised one, so charge +2 may reach lower forms, which would raise its levels. In two bulk cells of amorphous IGZO, anneals gained 0.5 to 0.9 eV, though much of that may have been the glass's own ageing.", "The defect may have further levels in its own layer's wider gap, since a charge whose orbital lies in the bands of GaN can't be kept on it here."], "conventions": "Edges, levels and orbitals count from each functional's own valence edge of GaN, where that layer comes nearest to the defect. A formation energy has the Fermi level there, and exchanges atoms with O₂ molecules. Atoms keep their numbers in the clean stack. The near atoms' places count from the defect's centre, with z across the layers. Each is at its periodic image nearest that, so a bond may cross the cell's edge. An IAO charge is an atom's charge in our DFT code's intrinsic atomic orbitals. A distortion includes any shift of whole layers against each other, which so small a cell can exaggerate.", "the_site_in_the_clean_stack_in_HSE06": {"atoms": [{"atom": "O201", "bonds_angstrom": ["Si 1.579", "Al 1.739"], "bond_angles_degrees": [137.2], "iao_charge": -0.89}], "distances_between_its_neighbours_angstrom": [3.09]}, "band_edges_eV": {"HSE06": {"GaN": {"valence": 0.0, "conduction": 3.21}, "amorphous Al₂SiO₅": {"valence": -0.83, "conduction": 4.89}}, "HISS": {"GaN": {"valence": 0.0, "conduction": 4.06}, "amorphous Al₂SiO₅": {"valence": -1.06, "conduction": 5.7}}, "TASK": {"GaN": {"valence": 0.0, "conduction": 3.11}, "amorphous Al₂SiO₅": {"valence": -0.67, "conduction": 5.85}}, "r²SCAN": {"GaN": {"valence": 0.0, "conduction": 2.36}, "amorphous Al₂SiO₅": {"valence": -0.55, "conduction": 4.06}}, "G₀W₀ from HSE06, in the bulk crystal, on HSE06's scale, with no like correction to the defect's levels": {"known_error": "G₀W₀'s edges aren't shown to be better than the hybrids'. It has no vertex terms or vibrations, its gap of Si is 1.41 eV, or 26% over the 1.12 measured at room temperature, and a start from r²SCAN made seven crystals' gaps 6 to 15% narrower.", "GaN": {"valence": -0.8, "conduction": 3.11}}}, "lowest held charges as the Fermi level rises through the gap of GaN": {"HSE06": ["+2", "0"], "HISS": ["+2", "0"], "TASK": ["+2", "0"], "r²SCAN": ["+2", "0"]}, "charge_transition_levels": [{"charges": "+2/+1", "eV": {"HSE06": 3.06, "HISS": 3.4, "TASK": 2.5, "r²SCAN": 2.39}, "against GaN": {"in the gap": ["HSE06", "HISS", "TASK"], "over the conduction edge": ["r²SCAN"]}, "in_HSE06": {"both_charges_can_be_the_lowest": false, "mass_weighted_distortion_angstrom_root_u": 16.2, "note": "The two charges differ in their bonds, so the distortion and any relaxation energy include that rebonding, which may have a barrier.", "from the edges of GaN, eV": {"over_valence": 3.06, "under_conduction": 0.15}, "from the edges of amorphous Al₂SiO₅, eV": {"over_valence": 3.89, "under_conduction": 1.83}, "at the fixed atoms of charge +1": {"vertical_level_eV": -0.3, "relaxation_energy_eV": 3.36}}}, {"charges": "+2/0", "eV": {"HSE06": 2.27, "HISS": 2.63, "TASK": 1.86, "r²SCAN": 1.71}, "against GaN": {"in the gap": ["HSE06", "HISS", "TASK", "r²SCAN"]}, "in_HSE06": {"both_charges_can_be_the_lowest": true, "mass_weighted_distortion_angstrom_root_u": 19.5, "note": "The two charges differ in their bonds, so the distortion and any relaxation energy include that rebonding, which may have a barrier.", "from the edges of GaN, eV": {"over_valence": 2.27, "under_conduction": 0.94}, "from the edges of amorphous Al₂SiO₅, eV": {"over_valence": 3.09, "under_conduction": 2.62}}}, {"charges": "+1/0", "eV": {"HSE06": 1.47, "HISS": 1.86, "TASK": 1.22, "r²SCAN": 1.03}, "against GaN": {"in the gap": ["HSE06", "HISS", "TASK", "r²SCAN"]}, "in_HSE06": {"both_charges_can_be_the_lowest": false, "mass_weighted_distortion_angstrom_root_u": 10.0, "note": "The two charges differ in their bonds, so the distortion and any relaxation energy include that rebonding, which may have a barrier.", "from the edges of GaN, eV": {"over_valence": 1.47, "under_conduction": 1.74}, "from the edges of amorphous Al₂SiO₅, eV": {"over_valence": 2.3, "under_conduction": 3.42}, "at the fixed atoms of charge +1": {"vertical_level_eV": 3.45, "relaxation_energy_eV": 1.98}, "eV in a cell of twice the area": 1.51}}], "U = E(q+1) + E(q−1) − 2E(q), in eV, by q": {"+1": {"HSE06": -1.59, "HISS": -1.54, "TASK": -1.28, "r²SCAN": -1.35}}, "charge_states": [{"charge": "+2", "formation_energy_eV": {"HSE06": 1.05, "HISS": 0.76, "r²SCAN": 2.37}, "in_HSE06": {"net_spin_moment_mu_B": 0, "atoms": [{"atom": "Si255", "bonds_angstrom": {"O156": 1.583, "O267": 1.616, "O185": 1.717, "O152": 1.728}, "bond_angles_degrees": [97.8, 105.4, 105.7, 108.0, 114.3, 126.0], "iao_charge": 1.77, "iao_charge_in_the_clean_stack": 1.77}, {"atom": "Al265", "bonds_angstrom": {"O161": 1.763, "O157": 1.803, "O244": 1.869, "O162": 1.896}, "bond_angles_degrees": [79.0, 102.4, 109.4, 109.7, 123.2, 123.4], "iao_charge": 1.41, "iao_charge_in_the_clean_stack": 1.38}, {"atom": "O152", "bonds_angstrom": {"Si255": 1.728, "Al195": 1.862, "Ga137": 2.058}, "bond_angles_degrees": [106.6, 123.3, 129.8], "iao_charge": -0.82, "iao_charge_in_the_clean_stack": -0.84}, {"atom": "Al189", "bonds_angstrom": {"O217": 1.747, "O155": 1.858, "O267": 1.947, "O197": 1.952, "O248": 1.999, "O214": 2.051}, "iao_charge": 1.3, "iao_charge_in_the_clean_stack": 1.34}, {"atom": "O156", "bonds_angstrom": {"Si255": 1.583, "Ga141": 1.835}, "bond_angles_degrees": [144.9], "iao_charge": -0.86, "iao_charge_in_the_clean_stack": -0.82}, {"atom": "O247", "bonds_angstrom": {"Al170": 1.671, "Al212": 1.748}, "bond_angles_degrees": [150.7], "iao_charge": -0.96, "iao_charge_in_the_clean_stack": -0.92}, {"atom": "O248", "bonds_angstrom": {"Si199": 1.641, "Al222": 1.856, "Al189": 1.999}, "bond_angles_degrees": [93.4, 95.7, 125.9], "iao_charge": -0.9, "iao_charge_in_the_clean_stack": -0.87}, {"atom": "Al271", "bonds_angstrom": {"O202": 1.828, "O214": 1.88, "O254": 1.887, "O240": 1.909, "O244": 1.968}, "iao_charge": 1.38, "iao_charge_in_the_clean_stack": 1.37}], "distances_across_the_defect_angstrom": {"Si255–Al265": 4.53}, "new_bonds_angstrom": {"O152–Si255": 1.73, "O157–Al265": 1.8, "O162–Al265": 1.9, "Al189–O197": 1.95, "Al189–O214": 2.05, "Al189–O248": 2.0, "O244–Al271": 1.97}, "broken_bonds_angstrom": {"O152–Al189": 3.64, "O156–Al189": 3.61, "O247–Al265": 3.07, "O248–Al271": 3.11}, "largest_move_of_a_host_atom_angstrom": {"within 5 Å": 1.81, "beyond": 0.42}, "included_correction_for_periodic_images_eV": 0.44, "near_atoms_angstrom": {"O161": [1.02, 1.01, -2.06], "Al265": [-0.11, 2.15, -1.32], "O156": [-1.39, -1.18, -2.06], "Al212": [2.53, 0.14, -1.22], "O185": [-2.83, -0.43, 0.01], "O157": [-1.8, 1.72, -1.79], "O267": [-1.62, -2.62, 0.19], "O225": [1.06, -1.68, 2.38], "Si255": [-2.36, -1.76, -0.96], "O247": [2.72, 1.6, -0.26], "O249": [3.0, -1.04, 0.08], "O244": [0.31, 3.18, 0.18], "O160": [2.0, -1.53, -2.15], "O245": [1.19, 1.12, 2.9], "O241": [-1.62, 1.01, 2.73], "Al178": [-2.74, -0.59, 1.99], "O197": [1.26, -3.24, 0.19], "Si199": [1.04, -3.14, 1.79], "Ga141": [-1.06, -1.06, -3.86], "Al189": [-0.44, -4.12, -0.2], "Al222": [-2.08, -3.17, 1.95], "O155": [0.18, -3.85, -1.92], "O248": [-0.4, -3.95, 1.79], "O162": [0.37, 3.79, -2.13], "Al170": [3.37, 3.12, -0.04], "Al271": [-0.32, 4.47, 1.52], "O152": [-3.43, -2.82, -1.81], "O240": [-2.09, 4.3, 0.82], "O254": [1.07, 4.3, 2.79], "O217": [-1.97, -4.95, -0.39], "O214": [0.17, 5.62, 0.12], "O202": [-1.22, 4.95, 3.04], "Ga137": [-3.24, -3.27, -3.81], "Al195": [-5.02, -3.62, -1.24]}}, "higher_forms_without_the_electronic_search": {"HSE06": [{"eV_higher": 0.11, "net_spin_moment_mu_B": 0, "new_bonds_angstrom": {"O152–Si255": 1.72, "O157–Al265": 2.05, "O162–Al265": 1.93, "Al174–O251": 2.28, "Al189–O197": 2.01, "Al189–O214": 1.98, "Al189–O248": 2.01, "O244–Al271": 1.88}, "broken_bonds_angstrom": {"O152–Al189": 3.6, "O156–Al189": 3.59, "Al184–O251": 2.52, "O248–Al271": 3.06}}], "r²SCAN": [{"eV_higher": 0.13, "net_spin_moment_mu_B": 0, "new_bonds_angstrom": {"O152–Si255": 1.73, "O157–Al265": 2.02, "O162–Al265": 1.94, "Al174–O251": 2.24, "Al189–O197": 2.01, "Al189–O214": 1.98, "Al189–O248": 2.01, "O244–Al271": 1.88}, "broken_bonds_angstrom": {"O152–Al189": 3.6, "O156–Al189": 3.58, "Al184–O251": 2.55, "O248–Al271": 3.06}}, {"eV_higher": 0.62, "net_spin_moment_mu_B": 0, "new_bonds_angstrom": {"O152–Si255": 1.72, "O162–Al265": 1.95, "Al174–O251": 2.19, "Al189–O197": 1.98, "Al189–O214": 1.99, "Al189–O248": 2.12}, "broken_bonds_angstrom": {"O152–Al189": 3.52, "O156–Al189": 3.38, "Al184–O251": 2.61}}, {"eV_higher": 1.54, "net_spin_moment_mu_B": 0, "new_bonds_angstrom": {"O157–Al265": 1.83, "O158–Al189": 2.04, "O162–Al265": 1.89, "O217–Al222": 2.23}, "broken_bonds_angstrom": {"O156–Al189": 3.19, "O247–Al265": 3.33}}, {"eV_higher": 1.69, "net_spin_moment_mu_B": 0, "new_bonds_angstrom": {"O158–Al189": 1.78, "O171–Al230": 2.08, "O182–Al261": 1.88, "Al195–O217": 1.95, "O217–Al232": 1.87, "O249–Al265": 2.07}, "broken_bonds_angstrom": {"O154–Al235": 2.66, "O156–Al189": 2.89, "O171–Al174": 2.92, "Al189–O217": 2.67, "Al212–O247": 3.28}}, {"eV_higher": 1.93, "net_spin_moment_mu_B": 0, "new_bonds_angstrom": {"O162–Al265": 1.92}, "broken_bonds_angstrom": {"O156–Al189": 2.73, "Al184–O251": 2.53}}, {"eV_higher": 2.11, "net_spin_moment_mu_B": 0, "new_bonds_angstrom": {"O153–Si255": 1.76}, "broken_bonds_angstrom": {"Ga138–O153": 2.67, "Al184–O251": 2.52}}]}}, {"charge": "+1", "formation_energy_eV": {"HSE06": 4.11, "HISS": 4.16, "r²SCAN": 4.75}, "in_HSE06": {"net_spin_moment_mu_B": 1, "atoms": [{"atom": "Si255", "bonds_angstrom": {"O156": 1.639, "O267": 1.647, "O185": 1.651}, "bond_angles_degrees": [95.3, 102.2, 119.8], "iao_charge": 1.39, "iao_charge_in_the_clean_stack": 1.77}, {"atom": "Al265", "bonds_angstrom": {"O244": 1.738, "O161": 1.77, "O157": 1.833, "O162": 1.894}, "bond_angles_degrees": [81.7, 105.6, 106.3, 111.4, 116.6, 127.0], "iao_charge": 1.33, "iao_charge_in_the_clean_stack": 1.38}, {"atom": "O247", "bonds_angstrom": {"Al170": 1.666, "Al212": 1.74}, "bond_angles_degrees": [162.4], "iao_charge": -0.96, "iao_charge_in_the_clean_stack": -0.92}], "distances_across_the_defect_angstrom": {"Si255–Al265": 3.29}, "new_bonds_angstrom": {"O157–Al265": 1.83, "O162–Al265": 1.89}, "broken_bonds_angstrom": {"O247–Al265": 3.27}, "largest_move_of_a_host_atom_angstrom": {"within 5 Å": 1.33, "beyond": 0.4}, "hirshfeld_spins": {"Si255": 0.59, "O185": 0.09}, "hyperfine_couplings_MHz": [{"atom": "Si255", "isotope": "Si-29", "isotropic": -1001.3, "principal_values": [-1113.1, -946.3, -944.4]}, {"atom": "O185", "isotope": "O-17", "isotropic": -59.8, "principal_values": [-90.9, -44.6, -44.0]}, {"atom": "O156", "isotope": "O-17", "isotropic": -46.6, "principal_values": [-72.5, -34.3, -32.9]}, {"atom": "O267", "isotope": "O-17", "isotropic": -40.7, "principal_values": [-56.7, -32.8, -32.4]}], "localised_orbitals": [{"eV": 0.01, "spin": "up", "filling": 1.0, "share_on_the_near_atoms": 0.92, "largest_shares": {"Si255": 0.52, "O185": 0.11, "O156": 0.09}}, {"eV": 3.04, "spin": "down", "filling": 0.0, "share_on_the_near_atoms": 0.86, "largest_shares": {"Si255": 0.48, "O185": 0.09}}], "included_correction_for_periodic_images_eV": 0.1, "near_atoms_angstrom": {"Si255": [-1.32, -0.86, -0.45], "Al265": [-0.07, 2.04, -1.36], "O161": [1.07, 0.91, -2.09], "O185": [-2.55, 0.02, 0.22], "O267": [-1.52, -2.33, 0.26], "O156": [-1.46, -1.42, -1.98], "Al212": [2.59, 0.08, -1.23], "O244": [0.44, 2.84, 0.09], "O225": [0.95, -1.71, 2.33], "O157": [-1.8, 1.66, -1.87], "O249": [2.99, -1.02, 0.11], "O160": [1.92, -1.68, -2.12], "O245": [1.15, 1.11, 2.92], "O247": [3.0, 1.54, -0.39], "O241": [-1.68, 0.98, 2.85], "Al178": [-2.78, -0.55, 2.15], "O197": [1.52, -3.26, 0.24], "O162": [0.31, 3.74, -2.11], "Al170": [3.41, 3.12, -0.06]}}, "change of HSE06's formation energy in a cell of twice the area, eV": -0.03, "higher_forms_without_the_electronic_search": {"r²SCAN": [{"eV_higher": 0.3, "net_spin_moment_mu_B": 1, "new_bonds_angstrom": {"O162–Al265": 1.94}}, {"eV_higher": 0.59, "net_spin_moment_mu_B": 1}]}}, {"charge": "0", "formation_energy_eV": {"HSE06": 5.58, "HISS": 6.02, "r²SCAN": 5.79}, "in_HSE06": {"net_spin_moment_mu_B": 0, "atoms": [{"atom": "Si255", "bonds_angstrom": {"O156": 1.697, "O185": 1.697, "O267": 1.725, "Al265": 2.671}, "bond_angles_degrees": [87.7, 94.1, 107.7, 111.0, 111.7, 142.3], "iao_charge": 1.23, "iao_charge_in_the_clean_stack": 1.77}, {"atom": "Al265", "bonds_angstrom": {"O244": 1.704, "O161": 1.789, "O247": 1.847, "Si255": 2.671}, "bond_angles_degrees": [82.4, 90.0, 96.6, 125.1, 126.1, 130.7], "iao_charge": 1.1, "iao_charge_in_the_clean_stack": 1.38}], "distances_across_the_defect_angstrom": {"Si255–Al265": 2.67}, "new_bonds_angstrom": {"Si255–Al265": 2.67}, "largest_move_of_a_host_atom_angstrom": {"within 5 Å": 0.24, "beyond": 0.2}, "localised_orbitals": [{"eV": -0.07, "spin": "both", "filling": 1.0, "share_on_the_near_atoms": 0.87, "largest_shares": {"Si255": 0.34, "Al265": 0.18, "O185": 0.08, "O161": 0.07}}], "included_correction_for_periodic_images_eV": 0.0, "near_atoms_angstrom": {"Si255": [-1.09, -0.69, -0.42], "Al265": [0.65, 1.32, -0.6], "O185": [-2.52, -0.07, 0.25], "O161": [1.21, 0.7, -2.18], "O267": [-1.3, -2.26, 0.26], "O156": [-1.37, -1.39, -1.94], "O247": [2.47, 1.38, -0.26], "Al212": [2.64, -0.19, -1.36], "O244": [0.34, 2.96, -0.25], "O225": [1.02, -1.73, 2.35], "O157": [-1.98, 1.51, -1.96], "O245": [1.15, 1.16, 2.89], "O249": [3.2, -1.11, 0.03], "O241": [-1.65, 1.0, 2.84], "O160": [2.04, -1.8, -2.14], "Al178": [-2.81, -0.61, 2.08], "O197": [1.63, -3.24, 0.24]}}, "change of HSE06's formation energy in a cell of twice the area, eV": 0.0, "higher_forms_without_the_electronic_search": {"HSE06": [{"eV_higher": 0.1, "net_spin_moment_mu_B": 0, "new_bonds_angstrom": {"O157–Al265": 1.91, "O217–Al222": 2.19, "Si255–Al265": 2.47}, "broken_bonds_angstrom": {"O219–Al222": 2.56, "O247–Al265": 3.21}}], "r²SCAN": [{"eV_higher": 0.07, "net_spin_moment_mu_B": 0, "new_bonds_angstrom": {"O157–Al265": 1.91, "O217–Al222": 2.21, "Si255–Al265": 2.48}, "broken_bonds_angstrom": {"O219–Al222": 2.53, "O247–Al265": 3.2}}, {"eV_higher": 0.27, "net_spin_moment_mu_B": 0, "new_bonds_angstrom": {"O157–Si255": 1.77, "Al178–O267": 1.99, "Si255–Al265": 2.48}, "broken_bonds_angstrom": {"Al178–O241": 2.78, "Si255–O267": 2.88}}]}}], "agreement_of_the_functionals": {"formation_energies_of_one_sign": "3 of 3"}, "run_times": ["r²SCAN relaxation in our DFT code, 22 runs (274 to 275 atoms): 122 to 1,009 s each on 16 vCPUs (AMD EPYC, AMD EPYC 9755, Intel Xeon, Intel Xeon 6975P-C).", "search of the defect's forms with the learned potential PET-MAD, 2 runs (274 atoms): 237 to 310 s each on 16 vCPUs (AMD EPYC, Intel Xeon).", "r²SCAN single point with a search for lower states in our DFT code, 4 runs (274 to 275 atoms): 134 to 526 s each on 16 vCPUs (AMD EPYC, AMD EPYC 9755, Intel Xeon, Intel Xeon 6975P-C).", "r²SCAN rough single points on the proposed forms in our DFT code, 4 runs (274 atoms): 74 to 154 s each on 16 vCPUs (AMD EPYC, Intel Xeon).", "relaxations with a learned potential, and not DFT, 6 runs (274 atoms): 8 to 17 s each on one shared H100.", "HSE06 relaxation in our DFT code, 5 runs (274 to 275 atoms): 426 to 786 s each on 16 vCPUs (AMD EPYC, Intel Xeon).", "HSE06 single point with a search for lower states in our DFT code (275 atoms): 43 s on one H200.", "HSE06 relaxation in our DFT code (274 atoms): 509 s on 32 vCPUs (AMD EPYC).", "HSE06 single point with a search for lower states in our DFT code, 6 runs (274 atoms): 801 to 3,722 s each on 32 vCPUs (Intel Xeon).", "HISS single point with a search for lower states in our DFT code, 3 runs (274 atoms): 1,388 to 2,086 s each on 32 vCPUs (Intel Xeon).", "HISS single point with a search for lower states in our DFT code (275 atoms): 75 s on one H100.", "TASK single point with a search for lower states in our DFT code, 4 runs (274 to 275 atoms): 131 to 241 s each on 16 vCPUs (AMD EPYC).", "HSE06 relaxation in our DFT code (550 atoms): 34 s on one H200.", "HSE06 relaxation in our DFT code, 3 runs (549 atoms): 49 to 83 s each on one H100."]}